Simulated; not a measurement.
{"formula": "Pu2C2Br", "space_group": "C2/c", "property": "band gap", "method": {"name": "HSE06, without phonons or spin–orbit coupling", "program": "dft", "known_error": "In our tests HSE06 left no gap in two magnets that are measured to have one of about 1 eV or more."}, "notes": ["The calculation keeps the crystal's symmetry, so it could miss a gap that needs orbitals or charges to order, or atoms to pair.", "The remaining notes are on the crystal's structure and ground state.", "A partly filled 5f shell has several states in r²SCAN, and a calculation can end in one that is up to 0.1 eV per atom above the lowest, with another gap and another ranking of the magnetic orders. In our tests, r²SCAN's volumes for metals with moments on plutonium ran from 6% too small to 10% too large.", "The ground state's moments on plutonium are the spins alone, without the orbital moments that spin–orbit coupling brings. The real moments on plutonium, and their order, may be quite different, and in many such metals they vanish.", "DFT can miss strong correlation in the 5f bands of plutonium, so the real states at the Fermi level may be quite different.", "r²SCAN can give a metal moments that are too large, or that the real one lacks, and can choose the wrong order."], "values": {"band_gap_eV": 0.0}, "structure": {"cell": {"a": 15.235, "b": 3.985, "c": 6.42, "beta": 100.62}, "sites": [["Pu", "8f", 0.1532, 0.1815, 0.1513], ["C", "8f", 0.2217, 0.3681, 0.5282], ["Br", "4e", 0, 0.7043, 0.25]], "relaxed_in": "r²SCAN", "starting_structure": "a calculated one, made by putting other elements into a structure from the Materials Project or the Crystallography Open Database and relaxing it with the learned potential PET-OMat"}, "ground_state": {"method": "r²SCAN", "program": "dft", "energy_above_hull_meV_per_atom": 0, "band_gap_eV": 0.0, "band_gap_with_spin_orbit_eV": 0.0, "magnetic_order": "antiferromagnetic"}, "run_times": {"this_property": ["HSE06 single point with band energies, 2 runs (10 atoms, 100 k-points, bands at 6 k-points, spin-polarised): 14 to 35 min each on 16 vCPUs (Intel Xeon).", "PBEsol+U single point, with its SCF unconverged (10 atoms, 15 k-points, spin-polarised): 78 s on 4 vCPUs (Intel Xeon).", "PBEsol+U single point, 3 runs (10 atoms, 15 k-points, spin-polarised): 30 s to 2.5 min each on 4 vCPUs (Intel Xeon), summing to 3.6 min.", "PBEsol+U search for the lowest filling of the orbitals (10 atoms, 15 k-points, spin-polarised, light settings): 1.7 min on 4 vCPUs (Intel Xeon).", "HSE06 single point with band energies, with its SCF unconverged, 4 runs (10 atoms, 100 k-points, bands at 6 k-points, spin-polarised): 85 s to 3.2 min each on 16 vCPUs, summing to 9.3 min.", "Together these used 16 vCPU-hours."]}}